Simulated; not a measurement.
{"formula": "KGa3", "space_group": "I-4m2", "property": "vacancy", "of": {"defect": "Ga vacancy", "site": ["Ga", "8i", 0.3061, 0, 0.3923], "charge": 0}, "method": {"name": "r²SCAN supercell, relaxed in a fixed cell", "program": "dft", "known_error": "In 25 pure metals the vacancy's energy was 0.3 eV from the measured one on average and up to 1.1 eV off, and five vacancies other than O's in compounds with a gap were 0.2 to 1.1 eV too low; no alloy or metallic compound was checked, and of magnetic compounds only two oxides, whose O vacancies were 0.3 and 0.9 eV too high."}, "notes": ["It is in a supercell of 60 atoms that repeats every 12.3 Å.", "In the compound the chemical potential of Ga is at most its element's, and wherever it is lower, the vacancy costs less by as much.", "This functional tends to spread holes that may really be localised, with a distortion and a deep level, and no starting structure was made to localise a single one.", "Only the neutral defect was calculated, though in a crystal with a gap a charged one may cost less.", "An element's sites are numbered in the order in which the structure lists them."], "caution": "Some of these results are doubtful; see the notes after them.", "structure": {"cell": {"a": 6.232, "c": 14.716}, "sites": [["K", "2a", 0, 0, 0], ["K", "4f", 0, 0.5, 0.1264], ["Ga", "2b", 0, 0, 0.5], ["Ga", "8i", 0.2058, 0, 0.2219], ["Ga", "8i", 0.3061, 0, 0.3923]], "relaxed_in": "r²SCAN", "starting_structure": "a measured one from the Crystallography Open Database"}, "values": {"formation_energy_with_its_atom_put_in_its_element_eV": 1.09, "the_same_with_no_atom_moved_eV": 1.56, "element_as": "α-Ga (space group Cmce)", "change_of_net_moment_muB": null}, "ground_state": {"method": "r²SCAN", "program": "dft", "energy_above_hull_meV_per_atom": 0, "magnetic_order": "none"}, "notes_on_the_results": {"notes": ["Of the sites that DFT relaxed, the cheapest is Ga3.", "Relaxing moves the nearest atoms: 5 Ga by between 1.22 Å inwards and 0.07 Å outwards. The distances that shorten by 0.4 Å or more, to under 3.6 Å, are 1 Ga–Ga from 4.61 to 2.91 Å and 1 Ga–Ga from 3.94 to 3.26 Å.", "It has no moment in this cell, where both spins share an odd number of electrons equally, though a lone vacancy would have at least one unpaired. The crystal's gap in r²SCAN is 0.42 eV, and the vacancy leaves 1.0 holes in the valence band or near it. Electrons or holes crowd the band of so small a cell, and an estimate of that, 0.04 eV, has been taken off the energy.", "One K lies 7.2 Å away, about as far as the supercell reaches, yet its bond to one Ga, which is 4.5 Å from the defect, goes from 3.65 to 3.54 Å. So the distortion may be that of the defect and its copies together, and a lone one's may differ. A learned potential (PET-OMat) gave DFT its first guesses, and found no other low minimum by pushing the atoms around this vacancy. From the undistorted crystal, DFT reached the same energy. Also relaxed: Ga2 from the undistorted crystal, 0.28 eV higher (its largest move is Ga's 1.06 Å and its shortest new contact is Ga–Ga at 2.88 Å); Ga1, 0.65 eV higher (its largest move is Ga's 0.64 Å, its shortest new contact is Ga–Ga at 2.81 Å and its highest filled level lies about 0.2 eV above the valence band).", "The remaining notes are on the crystal's structure and ground state.", "In r²SCAN, a gap as narrow as this crystal's is often half the real one, or less."]}, "run_times": {"this_property": ["The learned potential PET-OMat, relaxations of a supercell with a vacancy (59 atoms, 3 defect positions): 93 s on 16 vCPUs (AMD EPYC).", "r²SCAN relaxation in a fixed cell, 8 runs (2×2×2 k-mesh): from 31 s (59 atoms, 5 steps) to 91 s (59 atoms, 9 steps) on 16 vCPUs, summing to 8.4 min.", "r²SCAN single point, 18 runs (59 atoms): from 21 s (2×2×2 k-mesh) to 1.9 min (2×2×2 k-mesh, spin-polarised) on 16 vCPUs, summing to 16 min.", "r²SCAN single point, 2 runs (12 atoms): 9 s (40 k-points) and 16 s (135 k-points) on 4 vCPUs (Intel Xeon).", "Together these used 7.0 vCPU-hours.", "Its runs, timed or not, include those on the perfect crystal, but not any shared ones behind its element's energy."]}}